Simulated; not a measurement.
{"formula": "BaSr2IrO5", "space_group": "Immm", "property": "effective masses", "method": {"name": "r²SCAN without spin–orbit coupling or phonons, as the bare bands' conductivity masses, averaged over each edge's carriers at 300 K", "program": "The DFT code and BoltzTraP2 26.3.1", "known_error": "We have no test on magnets, whose masses depend strongly on the functional."}, "notes": ["A carrier's mass is the harmonic mean over directions.", "The distance to the next band is the least at one k-point, among the states within 0.1 eV of the edge.", "Spin–orbit coupling on its heavy atoms can change the masses markedly.", "The moments are held in their order, which a real crystal may have lost at 300 K. Another order, even of nearly the same energy, can halve or double a heavy mass.", "Values are capped at 50 mₑ. A heavier mass is only rough, and the interpolation's noise can make it far too light.", "The magnetic cell is 4 times as large as the crystal's primitive cell. That folds the bands, so the next band can be the same one, brought from another wavevector.", "The remaining notes are on the crystal's structure and ground state.", "The ground state's band edges weren't searched for again with spin–orbit coupling, so its gap with that may be too wide. The ground state's two gaps alone don't show whether spin–orbit coupling has inverted the bands.", "The magnetic orders were compared without spin–orbit coupling, which is strong on Ir, and can change which is lowest.", "r²SCAN can choose the wrong magnetic order, or give one to a crystal that really has none."], "caution": "Some of these results are doubtful; see the notes after them.", "structure": {"cell": {"a": 3.839, "b": 6.001, "c": 11.876}, "sites": [["Ba", "2a", 0, 0, 0], ["Sr", "4j", 0.5, 0, 0.2857], ["Ir", "2c", 0.5, 0.5, 0], ["O", "2d", 0.5, 0, 0.5], ["O", "8l", 0, 0.2355, 0.3722]], "relaxed_in": "r²SCAN", "starting_structure": "a calculated one, made by putting other elements into a structure from the Materials Project or the Crystallography Open Database and relaxing it with the learned potential PET-OMat"}, "values": {"electron_mass_mₑ": 1.5, "electron_masses_by_direction_mₑ": {"along a": 0.52, "along b": 33, "along c": "over 50"}, "electron_density_of_states_mass_mₑ": 8.7, "effective_density_of_conduction_states_at_300_K_per_cm3": 6.5e+20, "distance_to_the_next_conduction_band_of_its_spin_eV": 0.11, "hole_mass_mₑ": 0.7, "hole_masses_by_direction_mₑ": {"along a": 0.24, "along b": 15, "along c": 26}, "hole_density_of_states_mass_mₑ": 5.3, "effective_density_of_valence_states_at_300_K_per_cm3": 3.1e+20, "distance_to_the_next_valence_band_of_its_spin_eV": 0.02}, "ground_state": {"method": "r²SCAN", "program": "dft", "energy_above_hull_meV_per_atom": 6, "magnetic_order": "antiferromagnetic"}, "notes_on_the_results": {"notes": ["Electrons: 0.52 mₑ along a, 32.8 along b and 100 along c, with a harmonic mean of 1.54. Their density-of-states mass, with all bands and valleys, is 8.74 mₑ. At the edge's own wavevector, the next band of its spin lies 0.15 eV higher. Among the states within 0.1 eV of the edge, that vertical distance falls to about 0.11 eV.", "The gap of these bands, 0.30 eV, is well under HSE06's, 1.34, but HSE06 can overstate the gaps of such compounds, so either may be the nearer.", "The real crystal may be a metal, without these band edges.", "The remaining notes are on the crystal's structure and ground state.", "In its magnetic order, a distortion shifts atoms by up to 0.01 Å, which is averaged out in the structure that is given.", "Without a U, the gap in r²SCAN of a compound with moments on an open d shell can be several times too narrow."]}, "run_times": {"this_property": ["r²SCAN single point with band energies, 7 runs (36 atoms, 80 k-points, spin-polarised): from 41 s (bands at 2 k-points) to 3.1 min (bands at 320 k-points) on 16 vCPUs (AMD EPYC), summing to 14 min.", "BoltzTraP2, band interpolation and Boltzmann transport (36 atoms, 14 bands, 610 irreducible k-points): 44 s on 4 vCPUs (AMD EPYC).", "Together these used 3.8 vCPU-hours."]}}